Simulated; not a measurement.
{"formula": "MnPt2Zn", "space_group": "I4/mmm", "property": "plasma frequency and Fermi velocity", "method": {"name": "r²SCAN", "program": "The DFT code and BoltzTraP2 26.3.1", "known_error": "In our tests on 28 metals, its plasma frequencies missed the measured ones by 13% in the median and were mostly too high, most of all in the magnets Fe and FeSn, at 1.7 and 2.6 times the measured."}, "notes": ["BoltzTraP2 interpolated the bands from 175 irreducible k-points. The sums over the Fermi surface are at 300 K, without spin–orbit coupling. The plasma frequency is Drude's, unscreened. All electrons are taken to have one mean free path λ, which isn't calculated. Correlations that make electrons heavier are left out.", "These are the figures of the magnetic order that is given, and can change much with that order.", "The remaining notes are on the crystal's structure and ground state.", "r²SCAN can give a metal moments that are too large, or that the real one lacks, and can choose the wrong order."], "values": {"plasma_frequency_eV": 3.85, "rms_fermi_velocity_1e5_m_per_s": 6.41, "resistivity_times_mean_free_path_1e-16_ohm_m2": 22.9, "lowest_plasma_frequency_eV": 3.41, "highest_plasma_frequency_eV": 4.61, "resistivity_times_mean_free_path_along_best_axis_1e-16_ohm_m2": 16.9, "resistivity_times_mean_free_path_along_worst_axis_1e-16_ohm_m2": 27.8}, "structure": {"cell": {"a": 4.033, "c": 7.105}, "sites": [["Mn", "2a", 0, 0, 0], ["Pt", "4d", 0, 0.5, 0.25], ["Zn", "2b", 0, 0, 0.5]], "relaxed_in": "r²SCAN", "starting_structure": "a calculated one from the Open Quantum Materials Database"}, "ground_state": {"method": "r²SCAN", "program": "dft", "energy_above_hull_meV_per_atom": 0, "magnetic_order": "antiferromagnetic"}, "notes_on_the_results": {"notes": ["The plasma frequency is 3.41 eV in the ab plane and 4.61 along c, with a root mean square of 3.85. On their own k-mesh, these sums have 0.20 states per eV and atom at the Fermi level.", "The resistivity times λ is 27.8 × 10⁻¹⁶ Ω m² in the ab plane and 16.9 along c, with a harmonic mean of 22.9."]}, "run_times": {"this_property": ["r²SCAN single point with band energies, 3 runs (8 atoms, 720 k-points, spin-polarised): from 10 s (bands at 75 k-points) to 20 s (bands at 320 k-points) on 16 vCPUs (AMD EPYC), summing to 45 s.", "BoltzTraP2, band interpolation and Boltzmann transport, 2 runs (8 atoms): 21 s (10 bands, 75 irreducible k-points) and 25 s (12 bands, 175 irreducible k-points) on 4 vCPUs (AMD EPYC).", "Together these used 15 vCPU-minutes."]}}